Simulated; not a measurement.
{"formula": "La8RuGa2", "space_group": "C2/m", "property": "plasma frequency and Fermi velocity", "method": {"name": "r²SCAN", "program": "The DFT code and BoltzTraP2 26.3.1", "known_error": "In our tests on 28 metals, its plasma frequencies missed the measured ones by 13% in the median and were mostly too high, most of all in the magnets Fe and FeSn, at 1.7 and 2.6 times the measured."}, "notes": ["BoltzTraP2 interpolated the bands from 1334 irreducible k-points. The sums over the Fermi surface are at 300 K, without spin–orbit coupling. The plasma frequency is Drude's, unscreened. All electrons are taken to have one mean free path λ, which isn't calculated. Correlations that make electrons heavier are left out."], "values": {"plasma_frequency_eV": 2.32, "rms_fermi_velocity_1e5_m_per_s": 2.86, "resistivity_times_mean_free_path_1e-16_ohm_m2": 28.0, "lowest_plasma_frequency_eV": 2.09, "highest_plasma_frequency_eV": 2.63, "resistivity_times_mean_free_path_along_best_axis_1e-16_ohm_m2": 22.7, "resistivity_times_mean_free_path_along_worst_axis_1e-16_ohm_m2": 34.9}, "structure": {"cell": {"a": 18.786, "b": 5.361, "c": 6.902, "beta": 109.96}, "sites": [["La", "4i", 0.0902, 0, 0.4116], ["La", "4i", 0.1541, 0, 0.9318], ["La", "4i", 0.2877, 0, 0.7357], ["La", "4i", 0.491, 0, 0.2123], ["Ru", "2a", 0, 0, 0], ["Ga", "4i", 0.323, 0, 0.3062]], "relaxed_in": "r²SCAN", "starting_structure": "a calculated one from the Alexandria database"}, "ground_state": {"method": "r²SCAN", "program": "dft", "energy_above_hull_meV_per_atom": 53, "magnetic_order": "none"}, "notes_on_the_results": {"notes": ["The plasma frequency is 2.63 eV at 29° from [101], 2.19 along b and 2.09 at 22° from [10−1], with a root mean square of 2.32. On their own k-mesh, these sums have 0.75 states per eV and atom at the Fermi level.", "The resistivity times λ is 22.7 × 10⁻¹⁶ Ω m² at 25° from [101], 29.1 along b and 34.9 at 26° from [10−1], with a harmonic mean of 28.0."]}, "run_times": {"this_property": ["r²SCAN single point with band energies, 7 runs (11 atoms, 144 k-points): from 16 s (bands at 70 k-points) to 98 s (bands at 1,334 k-points) on 16 vCPUs (AMD EPYC), summing to 5.2 min.", "BoltzTraP2, band interpolation and Boltzmann transport, 4 runs (11 atoms, 8 bands): from 3 s (70 irreducible k-points) to 7 s (1,334 irreducible k-points) on 4 vCPUs (AMD EPYC), summing to 17 s.", "Together these used 85 vCPU-minutes."]}}